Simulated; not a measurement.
{"subject": "Segregation of N to the coincidence interface of Rh(111) with TiN(001)", "series": ["Guests at the coincidence interface of Rh(111) with TiN(001), in which the guest changes", "N at the interfaces of Rh (fcc), in which the other material or the faces that meet changes"], "method": "Plane-wave PAW r²SCAN, at a cutoff of 510 eV, with no spin–orbit coupling, zero-point energy or entropy. The periodic cell has 184 sites and one guest for every 1.00 nm² of the interface, 9.7 Å from its images. Its size is fixed, and its second interface, whose atoms are held, is 13.3 Å away across the Rh. The learned potential PET-MAD proposed forms at the interface from 112 starts. r²SCAN relaxed 8 of those forms, mostly the likeliest to be lowest. The perfect crystal, in a cell of 108 sites, was searched likewise. The starts had the guest both on sites and in holes, and an atom that it replaces goes to the perfect crystal. One of the forms at the interface came instead from our search for this guest's hops. A guest beside a vacancy wasn't tried, and a large one may lie lower there. Nor was it tried on the sites of the TiN or inside that, where it may lie lower. Relaxations ran to 0.015 eV/Å, looser than the program's default, on 4 k-points with a Gaussian smearing of 0.25 eV. Each energy is a single point on 25 k-points, at a smearing of 0.15 eV, with a search for lower electronic states, extrapolated to no smearing. In those the program solves a few k-points and interpolates to the rest, which isn't its default, and the search's trials take a coarser mesh. The other cells' meshes are about as dense. The other methods are such single points on r²SCAN's lowest structures, scaled to their own volume of Rh: PBEsol (480 eV, lengths × 0.9943) and RPBE (480 eV, lengths × 1.0142). Neighbours are an element's atoms up to 1.25 times as far as its nearest. A segregation energy is a form's energy less that of the guest's lowest form in the perfect crystal, so a negative one means that the interface binds it. Whether the guest would dissolve or precipitate isn't tested.", "known_errors": "In our tests on 6 cases at interfaces, twice the area moved the lowest segregation energy by 0.04 eV on average (8% of the mean size, and at most 0.11 eV), and the change in the work of separation by 0.07 eV on average (8% of the mean size, and at most 0.18 eV). Harder searches on other potentials found a form over 0.05 eV lower, in the bulk or at the interface, in none of 20 random cases, and on the faces in 4 of 20. None of those tests had a compound wire or SiO2. ", "lab_check": "Too few measurements could be compared to pass or fail our segregation energies at interfaces. Against the only one, a loosely measured enthalpy at Al's interface with Al₂O₃, r²SCAN bound the guest too weakly, by 57% of the measured size.", "clean_interface": {"method": "r²SCAN", "surface_cells_of_wire_and_partner": [16, 11], "angle_between_their_shortest_lattice_vectors_deg": 4.3, "wire_strain_percent": 0, "partner_principal_strains_percent": [2.4, -0.8], "wire_thickness_A": 13.3, "partner_thickness_A": 8.7, "wire_atoms_in_a_full_layer": 16, "wire_atoms_added_at_the_interface": 0, "wires_outer_layers": [{"atoms": 16, "spacing_from_the_partners_first_layer_A": 2.33}], "pairs_across_the_interface": {"Rh-N": {"shortest_A": 2.12, "within_2.56_A": {"pairs_per_nm2": 5.0, "mean_A": 2.19}}, "Rh-Ti": {"shortest_A": 2.45, "within_3.62_A": {"pairs_per_nm2": 45.0, "mean_A": 2.95}}}, "work_of_separation_J_m2": 2.17, "work_of_parting_one_layer_within_the_wire_J_m2": 3.82, "found_by": "learned potentials' searches over translations and the number of the wire's atoms, with the lowest forms relaxed in r²SCAN. The orientation and termination were chosen, and the interface was kept sharp."}, "in_the_perfect_crystal": [{"form": "interstitial", "r²SCAN": {"nearest_site_of_the_clean_cell_A": 1.9, "guest_to_neighbours_A": {"Rh": [2.0, 2.0, 2.0, 2.0, 2.0, 2.0]}, "guest_Voronoi_volume_A3": 8.0, "largest_move_of_the_host_A": 0.1, "guest_Bader_charge_e": -0.91}}, {"form": "interstitial", "r²SCAN": {"nearest_site_of_the_clean_cell_A": 1.64, "guest_to_neighbours_A": {"Rh": [1.86, 1.86, 1.86, 1.86]}, "guest_Voronoi_volume_A3": 9.7, "largest_move_of_the_host_A": 0.22, "guest_Bader_charge_e": -0.8, "above_the_lowest_eV": 0.11}}], "at_the_interface": [{"form": "interstitial, 0.4 Å from the plane", "such_places_per_nm2": 1.0, "r²SCAN": {"nearest_site_of_the_clean_cell_A": 1.68, "guest_to_neighbours_A": {"Rh": [1.88, 1.9, 1.94], "Ti": [1.94, 2.42], "N": [2.41, 2.54]}, "guest_Voronoi_volume_A3": 8.7, "largest_move_of_the_host_A": 0.2, "guest_Bader_charge_e": -1.01, "segregation_energy_eV": -1.18}}, {"form": "interstitial, 0.4 Å from the plane", "such_places_per_nm2": 1.0, "r²SCAN": {"nearest_site_of_the_clean_cell_A": 1.54, "guest_to_neighbours_A": {"Rh": [1.87, 1.89, 1.96], "Ti": [1.95, 2.4], "N": [2.31, 2.65]}, "guest_Voronoi_volume_A3": 8.7, "largest_move_of_the_host_A": 0.33, "guest_Bader_charge_e": -1.01, "segregation_energy_eV": -0.94}}, {"form": "interstitial, 0.4 Å from the plane", "such_places_per_nm2": 1.0, "r²SCAN": {"nearest_site_of_the_clean_cell_A": 1.64, "guest_to_neighbours_A": {"Rh": [1.88, 1.89, 1.95], "Ti": [1.91], "N": [2.31, 2.73]}, "guest_Voronoi_volume_A3": 8.9, "largest_move_of_the_host_A": 0.25, "guest_Bader_charge_e": -0.99, "segregation_energy_eV": -0.83}}, {"form": "interstitial, 0.5 Å from the plane", "such_places_per_nm2": 1.0, "r²SCAN": {"nearest_site_of_the_clean_cell_A": 1.59, "guest_to_neighbours_A": {"Rh": [1.86, 1.9, 1.9], "Ti": [1.97], "N": [2.39, 2.75]}, "guest_Voronoi_volume_A3": 9.3, "largest_move_of_the_host_A": 0.43, "guest_Bader_charge_e": -0.94, "segregation_energy_eV": -0.82}}, {"form": "interstitial, 2.2 Å from the plane", "such_places_per_nm2": 1.0, "r²SCAN": {"nearest_site_of_the_clean_cell_A": 1.78, "guest_to_neighbours_A": {"Rh": [1.95, 2.02, 2.05, 2.05, 2.05, 2.16]}, "guest_Voronoi_volume_A3": 8.6, "largest_move_of_the_host_A": 0.17, "guest_Bader_charge_e": -0.92, "segregation_energy_eV": -0.56}}, {"form": "interstitial, 2.2 Å from the plane", "such_places_per_nm2": 1.0, "r²SCAN": {"nearest_site_of_the_clean_cell_A": 1.78, "guest_to_neighbours_A": {"Rh": [1.95, 1.99, 2.02, 2.04, 2.07, 2.12]}, "guest_Voronoi_volume_A3": 8.4, "largest_move_of_the_host_A": 0.26, "guest_Bader_charge_e": -0.91, "segregation_energy_eV": -0.48}}], "lowest_form": {"segregation_energy_eV": {"r²SCAN": -1.18, "PBEsol": -1.1, "RPBE": -1.15}, "agreement": "The methods agree on the sign. In r²SCAN, PBEsol and RPBE the interface binds the guest. They span 0.08 eV, or 7% of the largest."}, "cohesion": {"method": "The cell is parted between its two materials by 13 Å of vacuum, with a dipole correction, and relaxed. The change in the work of separation is the guest's energy on the faces less that in its lowest form at the interface (Rice and Wang's measure), so a positive one strengthens it and a negative one embrittles it. This is ideal brittle parting, with no plasticity, and it matters only as far as the guest gathers there. r²SCAN relaxed 3 of the potential's forms on the faces. The two materials stay joined at the cell's second interface.", "lab_check": "This sort missed its lab check, of the sign of a guest's effect on adhesion. With the guest in the lowest form that counted on either face, r²SCAN (in some cases r²SCAN+rVV10) had the right sign in 12 of 13 cases where it lowers a measured adhesion, and in 6 of 11 where it raises one (3 of 11 before we found values on oxides' faces unsound, and stopped counting them). With the guest kept on the wire's face those were 9 of 13 and 9 of 11. Most of the measurements are loose, and a bare face can be far more reactive than a real one.", "doubts": ["Some of these results are doubtful; see the notes after them."], "with_the_guest_on_the_face_of_the_wire": {"form": "added, 1.0 Å beyond the outermost plane of the face of Rh", "r²SCAN": {"guest_to_neighbours_A": {"Rh": [1.88, 1.89, 1.89]}, "largest_move_of_the_host_A": 0.12, "guest_Bader_charge_e": -0.72, "change_in_work_function_eV": 0.09, "segregation_energy_eV": -2.23}, "change_in_work_of_separation_eV_per_guest": {"r²SCAN": -1.06, "PBEsol": -1.13, "RPBE": -1.03}, "at_this_coverage": {"r²SCAN": {"J_m2": -0.17, "percent_of_the_clean_work": -7.8}}, "agreement": "The methods agree on the sign. In r²SCAN, PBEsol and RPBE it lowers the work of separation of the interface. They span 0.10 eV, or 9% of the largest."}, "with_the_guest_on_the_face_of_the_other_material": {"form": "added, 1.1 Å beyond the outermost plane of the face of TiN", "r²SCAN": {"guest_to_neighbours_A": {"N": [1.4]}, "largest_move_of_the_host_A": 0.15, "guest_Bader_charge_e": -0.81, "change_in_work_function_eV": 0.4, "segregation_energy_eV": -0.75}, "change_in_work_of_separation_eV_per_guest": {"r²SCAN": 0.42, "PBEsol": 0.43, "RPBE": 0.33}, "at_this_coverage": {"r²SCAN": {"J_m2": 0.07, "percent_of_the_clean_work": 3.1}}, "agreement": "The methods agree on the sign. In r²SCAN, PBEsol and RPBE it raises the work of this parting, which isn't the easiest. They span 0.10 eV, or 23% of the largest."}, "notes_on_the_results": {"doubts": ["In r²SCAN, on the faces, the cell without the guest is magnetic, which may be an artefact."]}}, "structure": {"about": "The lowest form at the interface, relaxed in r²SCAN, in Å, from the guest outwards. The interface is normal to z.", "cell": [[-2.687, 9.309, 0.0], [-10.749, 0.0, 0.0], [0.408, 1.382, 21.998]], "atoms": "N 0.00 0.00 0.00; Rh -1.40 -0.74 -1.01; Rh 1.46 -0.75 -0.96; Ti 0.97 0.56 1.58; Rh 0.01 1.71 -0.92; N -1.19 1.00 1.84; Ti -1.38 -1.20 1.59; N 0.62 -1.70 1.79; Rh 0.03 0.10 -3.15; Rh 0.03 -3.04 -0.94; Rh 2.67 1.64 -0.86; Rh -2.65 1.67 -0.87; Ti -0.76 3.01 1.41; N 1.31 2.63 1.77; N 3.02 0.10 1.75; Ti 2.63 -1.96 1.51; Ti -3.18 1.35 1.50; N 0.96 0.51 3.76; N -3.57 -0.75 1.61; Ti -1.12 0.95 3.75; Rh -2.58 -3.06 -0.57; Ti 0.27 -3.79 1.38; Rh -1.32 -2.24 -3.11; Rh 1.38 -2.24 -3.10; Rh -2.68 0.12 -3.06; Rh -3.99 -0.69 -0.50; N -1.85 -3.28 1.59; Rh 2.75 0.13 -3.07; Rh 2.68 -3.04 -0.81; N -1.49 -1.19 3.68; Ti 0.61 -1.66 3.75; Rh 1.40 2.43 -3.07; Rh -1.31 2.44 -3.10; Rh 4.03 -0.68 -0.83; Rh 1.31 3.95 -0.84; Rh -1.34 3.97 -0.89; Ti 3.37 2.19 1.52; Ti 1.32 2.66 3.75; N -2.82 3.46 1.73; Ti 3.03 0.09 3.77; N -0.75 3.05 3.76; N 2.68 -2.04 3.72; N 2.30 -4.17 1.74; N -3.22 1.36 3.72; Ti -3.94 -2.84 1.57; Ti -3.58 -0.75 3.71; N 0.22 -3.74 3.72; Ti 5.05 -0.32 1.54; Ti -1.85 -3.31 3.71; Rh -3.98 -2.22 -2.82; Rh 0.03 -1.45 -5.25; Rh 1.40 0.89 -5.23; N 3.39 2.21 3.71; Rh -1.34 0.89 -5.25; Rh 0.02 -4.55 -3.11; Rh 4.07 -2.22 -2.98; Rh -4.01 2.43 -3.02; Rh 4.09 2.46 -2.89; N 4.75 -2.47 1.60; Rh -5.38 1.65 -0.48; Rh -3.96 3.95 -0.82; Rh 4.00 4.00 -0.49; N -5.28 1.78 1.63; Ti -2.83 3.48 3.72; N 3.77 4.29 1.62; Ti 0.96 0.50 5.87; Rh -2.66 -4.55 -2.91; Rh -5.30 0.12 -2.87; Ti 2.29 -4.15 3.72; Rh -2.68 -1.44 -5.21; N -1.12 0.93 5.88; Rh 2.75 -1.44 -5.20; Ti -1.49 -1.21 5.78; N -3.93 -2.88 3.68; Rh 5.32 -2.97 -0.56; N 0.59 -1.63 5.88; Rh 2.73 -4.56 -3.07; Rh 0.04 3.22 -5.23; N 1.69 4.74 3.70; N 5.10 -0.34 3.70; Ti -4.91 3.90 1.54; Ti 4.33 -4.55 1.50; Ti 4.73 -2.47 3.74; N 1.32 2.61 5.91; Rh -1.33 -3.78 -5.25; Rh 1.38 -3.78 -5.24; Rh -4.01 0.89 -5.20; N 3.03 0.08 5.91; Rh 4.10 0.91 -5.15; Ti -0.75 3.03 5.88; Rh 2.76 3.24 -5.15; Ti -5.29 1.78 3.73; Rh -2.67 3.21 -5.25; Ti 2.67 -2.04 5.86; Ti -3.21 1.37 5.82; Ti 3.76 4.30 3.72; N -3.57 -0.75 5.84; Ti 0.22 -3.76 5.84; N -1.86 -3.30 5.84; Ti 3.40 2.19 5.86; N -4.91 3.89 3.69; N -2.83 3.46 5.86; Rh -3.98 -3.76 -5.10; Rh 1.37 -0.66 -7.37; N 2.30 -4.16 5.89; Rh 0.01 1.67 -7.38; Ti -3.94 -2.86 5.80; Rh -1.33 -0.66 -7.43; Rh 4.09 -3.75 -5.16; Rh 5.43 -1.43 -5.11; Rh 5.42 -4.52 -2.90; Ti 1.69 4.73 5.86; Ti 5.10 -0.35 5.83; N 4.74 -2.45 5.87; Rh 0.02 -2.99 -7.42; Rh 2.76 1.68 -7.33; N -1.50 -1.20 7.80; N 0.94 0.46 7.96; Ti -1.13 0.85 7.95; N -5.28 1.78 5.85; Rh -5.34 3.22 -5.16; Rh -2.66 1.67 -7.47; Ti 0.53 -1.65 7.96; N 3.76 4.32 5.85; Rh 2.73 -2.99 -7.35; Rh 4.11 -0.65 -7.32; Rh -2.65 -2.99 -7.42; Rh -3.99 -0.65 -7.42; Rh 1.40 4.00 -7.33; N -0.76 2.98 7.94; Rh -1.33 4.00 -7.41; Ti -4.92 3.92 5.81; Ti 1.29 2.67 8.05; Ti 3.01 0.09 8.04; N -3.21 1.38 7.91; N 2.63 -2.06 7.98; Ti -3.52 -0.74 7.96; N 0.23 -3.78 7.92; Ti -1.87 -3.24 7.96; N 3.42 2.21 7.95; Ti -2.85 3.45 7.94; Rh -5.32 1.68 -7.42; Ti 2.28 -4.12 7.99; N -3.92 -2.86 7.93; N 1.69 4.73 7.89; Rh -4.00 3.99 -7.46; N 5.13 -0.33 7.96; Rh 0.02 0.14 -9.57; Rh 5.44 -2.97 -7.32; Ti 4.79 -2.48 8.04; Ti -5.24 1.75 7.96; Rh 2.75 0.13 -9.44; Ti 3.80 4.28 8.01; Rh 1.40 2.45 -9.44; Rh 1.37 -2.20 -9.54; Rh -1.30 -2.19 -9.60; Rh -2.64 0.13 -9.63; Rh -1.31 2.49 -9.63; Rh 0.49 0.03 10.05; N -4.91 3.94 7.91; Rh -0.87 2.39 10.03; Rh -2.19 -0.03 10.24; Rh -0.84 -2.31 10.24; Rh 4.10 -2.18 -9.45; Rh 1.90 -2.31 10.11; Rh 0.05 -4.50 -9.62; Rh -4.01 -2.22 -9.64; Rh 4.09 2.46 -9.55; Rh -6.65 4.01 -7.36; Rh -3.99 2.44 -9.70; Rh 1.82 2.31 10.42; Rh 2.73 -4.53 -9.49; Rh -3.56 2.20 10.08; Rh 3.16 -0.02 10.44; Rh -3.56 -2.40 10.05; Rh -2.66 -4.55 -9.65; Rh -5.35 0.12 -9.64; Rh -4.98 -0.06 10.08; Rh 0.52 4.64 10.30; Rh 4.39 2.30 10.19; Rh -2.20 4.74 10.05; Rh 4.50 -2.36 10.42; Rh 3.12 4.63 10.38; Rh 5.44 -4.51 -9.47; Rh -4.91 4.53 10.03"}, "run_times": ["relaxations with the learned potential PET-MAD, which propose the guest's sites, 4 runs (108 to 184 atoms): 52 to 923 s each on 16 vCPUs (AMD EPYC, Intel Xeon).", "r²SCAN relaxation, 4 runs (108 to 109 atoms): 135 to 233 s each on 8 vCPUs (AMD EPYC).", "r²SCAN single point, with a search for lower electronic states, in the DFT code, 7 runs (108 to 185 atoms): 35 to 170 s each on one H200.", "PBEsol stresses of the perfect crystal, for its lattice, in the DFT code (1 atoms): 6 s on 16 vCPUs (AMD EPYC).", "PBEsol single point, with a search for lower electronic states, in the DFT code, 5 runs (108 to 185 atoms): 24 to 48 s each on one H100.", "RPBE stresses of the perfect crystal, for its lattice, in the DFT code (1 atoms): 5 s on 16 vCPUs (AMD EPYC).", "RPBE single point, with a search for lower electronic states, in the DFT code, 4 runs (108 to 184 atoms): 23 to 46 s each on one H200.", "r²SCAN relaxation, 8 runs (184 to 185 atoms): 242 to 522 s each on 16 vCPUs (AMD EPYC, Intel Xeon).", "r²SCAN relaxation, 5 runs (184 to 185 atoms): 16 to 31 s each on one H100.", "r²SCAN single point, with a search for lower electronic states, in the DFT code, 4 runs (184 to 185 atoms): 1,123 to 2,589 s each on 16 vCPUs (AMD EPYC).", "r²SCAN single point, with a search for lower electronic states, in the DFT code, 3 runs (185 atoms): 60 to 152 s each on one H100.", "PBEsol single point, with a search for lower electronic states, in the DFT code, 2 runs (184 atoms): 29 to 42 s each on one H200.", "RPBE single point, with a search for lower electronic states, in the DFT code, 3 runs (185 atoms): 33 to 52 s each on one H100.", "r²SCAN relaxation, 2 runs (184 to 185 atoms): 18 to 20 s each on one H200."]}